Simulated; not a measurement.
{"formula": "Cs2CrCl5", "space_group": "P4/mmm", "property": "altermagnetism and spin splitting", "method": {"name": "r²SCAN+U+rVV10 (U = 1 eV on Cr)", "program": "dft", "known_error": "Its classing of a given order agreed with a second analysis for all 137 antiferromagnets in our tests, so it is as sure as the calculated order and structure."}, "notes": ["The remaining notes are on the crystal's structure and ground state.", "In our tests on five chlorides and bromides, the gap in r²SCAN with a U was up to 1.5 eV too narrow.", "r²SCAN+U+rVV10 can choose the wrong magnetic order, or give one to a crystal that really has none."], "values": {"is_altermagnet": false, "largest_spin_moment_within_a_sphere_μB": 2.73}, "structure": {"cell": {"a": 7.289, "c": 4.843}, "sites": [["Cs", "2e", 0, 0.5, 0.5], ["Cr", "1a", 0, 0, 0], ["Cl", "1b", 0, 0, 0.5], ["Cl", "4j", 0.2277, 0.2277, 0]], "relaxed_in": "r²SCAN+U+rVV10 (U = 1 eV on Cr)", "starting_structure": "a calculated one from the Alexandria database"}, "ground_state": {"method": "r²SCAN+U+rVV10", "program": "dft", "energy_above_hull_meV_per_atom": 40, "magnetic_order": "antiferromagnetic"}, "notes_on_the_results": {"notes": ["In the calculated order, spins are opposed in all of the Cr–Cr pairs at 4.84 Å. The real crystal's pattern can be another.", "It isn't an altermagnet, since a translation takes one spin's atoms to the other's, which makes the two spins' bands the same at every k-point. None of the orders that were searched is one."]}}